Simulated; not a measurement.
{"step": "RuH2(PF3)4* → RuH(PF3)4* + H*", "covered_by": "CO*, 9 in the cell, or 5.7 a nm²", "face": "Ru(0001)", "about": "Part of a network of reactions for the thermal atomic layer deposition of Ru on itself. The slab was cut from the crystal at rev-vdW-DF2's lattice (a = 2.711, c = 4.276 Å), and is 6.4 Å thick, with its lowest 50% of atoms held. In rev-vdW-DF2's tests of this slab with Cl, CO and an adatom, a finer k-mesh than the energies' moved an energy of adsorption by up to 0.01 eV (0.5%), a wider cell (where the site was the same) by 0.01 eV (0.6%), and more held layers by 0.07 eV (3.3%), where the percentages are of those energies' mean size.", "method": "Plane-wave PAW DFT in our DFT code. rev-vdW-DF2 made the structures and vibrations, from starts that learned potentials proposed, and r²SCAN+rVV10, optB88-vdW and RPBE are single points on those structures. optB88-vdW is close kin to rev-vdW-DF2, so their agreement shows little. RPBE has no dispersion, so it binds large fragments too weakly, to the slab and to each other. A star marks what is adsorbed. Energies are electronic, with no zero-point energy unless they say so. PET-MAD ran with D3 dispersion. The slab is Ru100, with its lowest 50 atoms held, in a cell of 1.59 nm² by 25 Å, with a dipole correction. Its k-mesh is 2×2 shifted for structures and 3×3 shifted for energies, which are extrapolated from a Gaussian smearing of 0.2 eV. Each energy had a search for lower electronic states. rev-vdW-DF2's also tested for a magnet, and the other methods have spin only where it found one. In a bond or a structure the slab's atoms are marked (s) and the layer's (l), and z is from the slab's highest atom under the layer alone. Atoms count as bonded within 1.22 times the sum of their covalent radii plus 0.1 Å, and hollows of different stacking aren't told apart. Wavenumbers are with the slab held still, so by the reduced mass the stretch of a bond to one of its atoms is too low, by up to about half where that atom is much the lighter. The layer is held still too, so the stretch of a heavy atom's bond to one of its light atoms can be several times too low. The layer's copies are spectators, and whatever the equation names is added to them. Every structure has that same count, which stay whole on the slab but are arranged anew, and its energy is taken against the layer alone, as its own search arranged it, which needn't be the lowest way. What is added can squeeze the spectators into the rest of a small cell, which can cost more than on a wide face at this coverage. Only a metal atom that is added, bare or in a complex, may bond to spectators, and not if one of its ligands is their like. Any other bond to one counts as another species, and so as another step. Whether such a layer would form, or last at a process's temperature, isn't tested here. Each reactant and product is at its lowest found, in a cell of its own with the whole layer. But RuH2(PF3)4* was sought by landing the free molecule, so a lower form may lie behind a barrier. A path may pass through such a form, and the values still count from the given one.", "the_layer_alone_in_rev-vdW-DF2": {"copies_by_their_bonds": {"C to 1 Ru": 8, "C to 3 Ru": 1}}, "search": "The learned potential PET-MAD began 18 scans and 40 guesses with the bonds half made, tried tops in 96 further arrangements of the spectators, and refined the lowest. DFT tried 2 of its lowest paths, and a lower one may exist. Moves between sites, of the spectators too, are taken to be faster than the step.", "known_errors": ["Against 15 barriers of small molecules on Ru, Rh, Ir and NiAl, derived from measurements (three are those of functionals that match molecular beams, one of them RPBE), the mean absolute error was 0.41 eV (46% of the mean size) in rev-vdW-DF2, 0.50 (55%) in r²SCAN+rVV10, 0.35 (39%) in optB88-vdW and 0.16 (18%) in RPBE. On average rev-vdW-DF2 put the 7 from the gas 0.56 eV (77%) too low, the 5 splittings on the surface 0.29 eV (31%) too low and the 3 recombinations 0.28 eV (22%) too high. In rev-vdW-DF2, 29 differences between them of over 0.2 eV (0.87 on average) were 58% off, and 86% had the right sign. So rev-vdW-DF2 missed our pass mark (0.2 eV and 25%, with differences under 50% off and 85% right in sign). RPBE met it. Trends between faces are barely tested. No measured case had a halogen, a precursor or a large ligand, or was on Mo or a silicide.", "In all 26 whole reactions that were checked against tabulated enthalpies (of metal halides, carbonyls and RuO₄), all four methods put the way from the gaseous precursor to the film too far uphill, by a mean 1.6 to 1.9 eV a molecule (47% to 57% of the mean size). Their spread doesn't show this error, and how it's shared among the steps is unknown.", "That check is of clean faces. Among spectators only two values were checked, water's binding among O on Ru and CO's barrier to burning among O on Rh (with 0.44 of a layer, against the measured 0.5), and the mean absolute error was 0.18 eV (20% of the mean size) in rev-vdW-DF2, 0.33 (37%) in r²SCAN+rVV10, 0.18 (21%) in optB88-vdW and 0.27 (30%) in RPBE. These are too few for a pass.", "A lower arrangement may exist. A fragment that is no step's reactant has seldom had such a start.", "Of 161 random states and tops on covered faces, a search twice as long from another seed found one lower by over 0.1 eV for 29 (18%), by 1.12 eV at most, and only a higher one for 25. It found one for 1 of the 2 that had none.", "In 14 random cases with no spin in the narrower cells, VASP's r²SCAN+rVV10 gave the saddles' heights over their two ends within 0.008 eV of this program's on average (1.0% of their mean size), and 0.04 eV at worst."], "outcome": "The top is a saddle that was converged on DFT's forces, with a negative curvature along its mode. DFT relaxations from its two sides gave the structures before and after it. Those could stop at 0.05 eV/Å, so either may be a shelf and no true minimum.", "top_above_the_reactants_eV": {"covered": {"rev-vdW-DF2": 0.15, "r²SCAN+rVV10": 0.13, "optB88-vdW": 0.15, "RPBE": 0.16, "range": "0.03 eV, 20% of their mean size (0.02 eV without RPBE)"}}, "top_above_the_free_molecule_eV": {"covered": {"rev-vdW-DF2": -1.64, "r²SCAN+rVV10": -2.42, "optB88-vdW": -1.63, "RPBE": 2.08, "range": "4.50 eV, 232% of their mean size (0.79 eV without RPBE)", "signs": "differ, but only by RPBE's"}, "clean": {"rev-vdW-DF2": -1.95, "r²SCAN+rVV10": -2.75, "optB88-vdW": -1.95, "RPBE": 0.7}}, "rise_of_the_top_from_the_clean_face_eV": {"rev-vdW-DF2": 0.31, "r²SCAN+rVV10": 0.33, "optB88-vdW": 0.32, "RPBE": 1.38, "range": "1.07 eV, 183% of their mean size (0.02 eV without RPBE)", "signs": "agree"}, "entrance": "PET-MAD pressed the molecule through the layer onto the slab and lifted it off in several ways, and DFT relaxed only the highest point of the lowest one or two, with the height of its centre held and springs that keep its bonds from stretching far, which can raise it. A point whose layer then moved by over 0.8 Å is passed over, so the easiest way in may be lower. It lay 4.3 Å from the slab, and at -0.25 eV against the free molecule in rev-vdW-DF2. So no clear barrier over the gas was seen, but the potential may hide one further in.", "rates": {"about": "By transition-state theory, at kT/h over the highest in free energy of the top and the two sides, with no tunnelling, diffusion or count of equivalent paths. Where two fragments meet, a constant is per site, and is to be multiplied by both coverages. The adsorbate's atoms vibrate harmonically on a rigid slab, with imaginary modes and those under 50 cm⁻¹ raised to that, which understates the entropy of what is loosely bound. They leave out the layer's own vibrations and the entropy of its arrangements. The products apart have no energy here, so no rise to them is counted.", "°C": [200, 300, 400], "forward": {"rev-vdW-DF2_zero_point_change_to_the_top_eV": -0.05, "rev-vdW-DF2_prefactor_over_the_top_at_300_°C_per_s": "7.4e+12", "log10_rate_constant_per_s": {"rev-vdW-DF2": [11.7, 11.9, 12.1], "r²SCAN+rVV10": [12.0, 12.2, 12.3], "optB88-vdW": [11.7, 12.0, 12.1], "RPBE": [11.6, 11.8, 12.0], "range": [0.4, 0.4, 0.3], "range_without_RPBE": [0.3, 0.3, 0.2]}}, "from_the_gas": {"about": "Of an ideal gas that is trapped at every collision, and then either leaves or takes this step, on 15 sites a nm². It assumes a free way to where the path begins, which may be a ready hole in the layer, so the real chance may be orders of magnitude lower.", "collisions_per_site_and_s_at_10_Pa": [3800.0, 3400.0, 3200.0], "log10_chance_per_collision_if_the_way_in_is_free": {"rev-vdW-DF2": [0.0, 0.0, 0.0], "r²SCAN+rVV10": [0.0, 0.0, 0.0], "optB88-vdW": [0.0, 0.0, 0.0], "RPBE": [-29.0, -25.2, -22.4], "range": [29.0, 25.2, 22.4], "range_without_RPBE": [0.0, 0.0, 0.0]}}}, "in_rev-vdW-DF2": {"apart": {"RuH2(PF3)4*": "Ru to 3 Ru; P to 2 Ru; F to 1 Ru; H to 3 Ru; H to 1 Ru"}, "along_the_path": {"before": {"eV_against_the_top_on_the_structures_mesh": -0.08, "parting_Ru1–H19_Å": 1.82, "bonded": "Ru to 3 Ru; P to 2 Ru; F to 1 Ru; H to 3 Ru; H to 1 Ru"}, "top": {"eV_against_the_top_on_the_structures_mesh": 0.0, "parting_Ru1–H19_Å": 2.35, "bonded": "Ru to 3 Ru; P to 2 Ru; F to 1 Ru; H to 3 Ru; H to 2 Ru"}, "after": {"eV_against_the_top_on_the_structures_mesh": -0.16, "parting_Ru1–H19_Å": 3.31, "bonded": "Ru to 3 Ru; P to 2 Ru; F to 1 Ru; H to 3 Ru (×2)"}}, "at_the_top": {"bonds_to_the_slab_Å": {"Ru1–Ru(s)": [2.8, 2.86, 3.1], "P11–Ru(s)": [2.3, 2.92], "F12–Ru(s)": [2.22], "H18–Ru(s)": [1.92, 1.94, 1.95], "H19–Ru(s)": [1.77, 1.92]}, "own_bonds_Å": {"Ru1–P3": 2.25, "F2–P3": 1.57, "P3–F4": 1.56, "P3–F5": 1.56, "Ru1–P7": 2.25, "F6–P7": 1.59, "P7–F8": 1.59, "P7–F9": 1.58, "Ru1–P11": 2.51, "F10–P11": 1.62, "P11–F12": 1.74, "P11–F13": 1.62, "Ru1–P15": 2.25, "F14–P15": 1.57, "P15–F16": 1.57, "P15–F17": 1.56, "Ru1–H18": 1.9}, "bader_charge_e": -0.59, "bader_charges_e": {"Ru1": 0.09, "F2": -0.78, "P3": 2.46, "F4": -0.78, "F5": -0.79, "F6": -0.81, "P7": 2.31, "F8": -0.8, "F9": -0.78, "F10": -0.79, "P11": 1.93, "F12": -0.75, "F13": -0.78, "F14": -0.78, "P15": 2.47, "F16": -0.79, "F17": -0.78}, "work_function_eV": {"the_layer_alone": 6.2, "with_it": 5.95}, "wavenumbers_cm-1": "292i 33 40 43 53 57 66 72 80 85 95 112 120 127 142 173 183 187 193 199 203 208 215 217 223 270 274 303 324 335 353 361 368 376 383 394 453 479 482 498 520 674 709 714 747 766 779 799 815 824 842 860 865 879 891 1146 1329", "to_the_nearest_spectators_Å": ["F8–O(l) 2.85", "F14–O(l) 2.87", "F6–C(l) 2.92"], "structure_Å": "Ru1 0.00 0.00 2.42; F2 -1.25 -0.45 5.43; P3 -1.50 -0.77 3.92; F4 -1.82 -2.30 4.05; F5 -2.96 -0.22 3.79; F6 0.66 3.23 2.66; P7 -0.49 2.15 2.86; F8 -1.72 3.09 2.46; F9 -0.68 2.38 4.41; F10 -0.13 -3.43 2.31; P11 1.01 -2.29 2.20; F12 2.26 -3.48 2.06; F13 1.39 -2.38 3.78; F14 2.19 1.74 4.20; P15 1.71 0.28 3.87; F16 3.10 -0.31 3.45; F17 1.61 -0.24 5.33; H18 1.22 0.47 1.05; H19 -2.02 0.01 1.21; Ru(s) -1.50 -1.14 -0.03; Ru(s) 1.22 -1.25 0.16; Ru(s) -0.18 1.22 -0.09; Ru(s) -0.21 -3.53 -0.14; Ru(s) 2.54 -3.54 -0.14; Ru(s) 2.58 1.18 -0.11; Ru(s) -2.90 1.16 -0.05; O(l) -4.36 2.03 2.54; O(l) 4.27 3.32 3.01; C(l) 0.23 6.00 1.84"}}, "notes": ["In RPBE the reactant lies above the free molecule at this structure, so barriers and rates from that state mean little there."], "doubts": ["Some of these results are doubtful; see the notes after them."], "notes_on_the_results": {"doubts": ["On PET-MAD 8 of 56 starts of RuH2(PF3)4* broke up, so it may split where it reaches the slab, as most of those starts put it in a ready hole in the layer. Its state is only the lowest that stayed whole."]}, "run_times": ["a search for a fragment's layers with the learned potential PET-MAD (162 atoms): 6,387 s on 16 vCPUs (Intel Xeon).", "anneals by molecular dynamics, and relaxations with a learned potential, and not DFT (118 atoms): 121 s on one shared H100.", "relaxations with a learned potential, and not DFT (118 atoms): 3 s on one shared H100.", "rev-vdW-DF2 relaxation of a slab in our DFT code, 4 runs (118 atoms): 277 to 931 s each on 16 vCPUs (AMD EPYC, Intel Xeon).", "rev-vdW-DF2 single point on a slab in our DFT code, with a search for lower electronic states, 3 runs (118 to 137 atoms): 60 to 1,641 s each on 16 vCPUs (AMD EPYC, Intel Xeon).", "a search for a fragment's poses with the learned potential PET-MAD (119 atoms): 2,589 s on 16 vCPUs (AMD EPYC).", "a search for a step's saddles with the learned potential PET-MAD, 2 runs (119 to 137 atoms): 1,999 to 3,579 s each on 16 vCPUs (AMD EPYC).", "a search for a fragment's poses among spectators with the learned potential PET-MAD (137 atoms): 1,869 s on 16 vCPUs (AMD EPYC).", "rev-vdW-DF2 search for a saddle and its ends in our DFT code, with the learned potential PET-MAD choosing the steps (137 atoms): 1,141 s on 16 vCPUs (AMD EPYC).", "r²SCAN+rVV10 single point on a slab in our DFT code, with a search for lower electronic states, 2 runs (118 to 137 atoms): 383 to 386 s each on 16 vCPUs (AMD EPYC).", "optB88-vdW single point on a slab in our DFT code, with a search for lower electronic states, 2 runs (118 to 137 atoms): 173 to 232 s each on 16 vCPUs (Intel Xeon).", "RPBE single point on a slab in our DFT code, with a search for lower electronic states, 2 runs (118 to 137 atoms): 94 to 132 s each on 16 vCPUs (AMD EPYC).", "rev-vdW-DF2 force constants of an adsorbate by finite differences in our DFT code, 4 runs (137 atoms): 954 to 2,790 s each on 16 vCPUs (AMD EPYC, Intel Xeon)."]}